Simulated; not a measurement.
{"material": "amorphous Al₀.₅Y₀.₅O₁.₂₉N₀.₁₄ on GaN", "family": "amorphous insulators on GaN and silicon carbide", "design": {"channel": "GaN", "host": "Al", "guest": "Y", "share": 0.5, "nitrogen": 0.1}, "what": "one cell of amorphous Al₀.₅Y₀.₅O₁.₂₉N₀.₁₄", "formula": "Al23Y23N6O60", "method": "Quenched from the melt with the learned potential PET-MAD, which also gave the vibrations, and relaxed with its cell in r²SCAN (our DFT code). The gap with vibrations is from one snapshot, so its difference from the gap at rest is noisy. A gap is at Γ. It passes over one filled level for every 20 anions, and up to as many empty ones that are spread over fewer than ten atoms. The optical permittivity is from r²SCAN in VASP.", "check_against_measurements": {"summary": "Barriers for holes were compared with 18 photoemission values from three groups, mostly of simple oxides on GaN. A change of insulator within one group's values was 0.63 eV off, against 1.03 eV for predicting no change, but among the metal oxides alone it was hardly better than predicting no change. Barriers for electrons failed the same check (1.6 eV off, no better than no change), and oxynitrides, the interface's own dipole and the other properties are unchecked.", "properties": {"barrier for holes": {"bar": "missed, with an error in a change of 0.63 eV, where 0.5 was allowed and predicting no change gives 1.03", "least_change_taken_as_resolved": "0.65 eV"}}, "failed": {"barrier for electrons": "an error in a change of 1.63 eV, against a bar of 0.50 and 1.60 for predicting no change"}}, "known_limit": "Against 12 measured cases on GaN and SiC, ten of this method's conduction edges were within about 0.8 eV, as often high as low. MgO's was about 3 eV too low, and that of an oxide of Al and Ti 1.5 eV too high. So a change in the barrier for electrons between insulators was no better than predicting none.", "caveats": ["By our own rule, a cell is partly crystallised if its cations' strongest Bragg peak is over half a perfect crystal's. Glassy ones have 0.15 to 0.4 of it, and some lie between.", "The hybrid's gaps of these glasses can miss those of real films by about 2 eV either way. Silica's is 9.9 eV against a measured 8.9 (Afanas'ev and Stesmans, 2000), and MgO's barriers on GaN are 2.3 eV for holes and 0.1 for electrons, against a measured 1.2 and 2.8 (Supardan and colleagues, 2019)."], "quench_ps": 13.8, "partly_crystallised": false, "density_g_cm3": 4.122, "optical_permittivity_zz": 3.482, "gap_ev": {"r2scan": 3.658, "hse06": 4.528, "dielectric_dependent_pbe0": 5.578, "dielectric_dependent_pbe0_with_vibrations": 5.56}, "cations": {"Al": {"anions_around": 4.217, "median_bond_angstrom": 1.803}, "Y": {"anions_around": 6.565, "median_bond_angstrom": 2.31}}, "largest_force_left_ev_angstrom": 0.022, "structure_from_learned_potential": {"lattice_angstrom": [[11.449, 0.0, 0.0], [0.0, 11.449, 0.0], [0.0, 0.0, 11.449]], "sites_fractional": [["O", 0.2602, 0.1913, 0.7318], ["O", 0.2525, 0.4012, 0.3246], ["O", 0.7103, 0.1605, 0.357], ["Al", 0.7094, 0.5086, 0.4533], ["O", 0.5589, 0.5052, 0.4332], ["Y", 0.2177, 0.8736, 0.6006], ["Al", 0.2739, 0.0104, 0.1139], ["O", 0.6276, 0.1234, 0.085], ["Y", 0.4776, 0.6484, 0.5383], ["Y", 0.444, 0.3863, 0.3339], ["Y", 0.1192, 0.5692, 0.5698], ["O", 0.4601, 0.3553, 0.6695], ["N", 0.8097, 0.2783, 0.11], ["O", 0.8198, 0.2781, 0.7125], ["O", 0.857, 0.5799, 0.0807], ["Y", 0.4424, 0.169, 0.6161], ["Al", 0.011, 0.0836, 0.5254], ["Y", 0.7016, 0.6722, 0.0312], ["O", 0.5584, 0.5796, 0.7081], ["Y", 0.0597, 0.0795, 0.2521], ["O", 0.6183, 0.1877, 0.7045], ["Al", 0.9134, 0.4128, 0.6929], ["Al", 0.2683, 0.1455, 0.4247], ["Al", 0.5249, 0.6707, 0.2278], ["O", 0.2075, 0.8209, 0.4061], ["O", 0.4221, 0.5574, 0.2012], ["O", 0.2033, 0.4143, 0.6752], ["O", 0.4406, 0.0464, 0.7847], ["Al", 0.4794, 0.6215, 0.8348], ["O", 0.6459, 0.7666, 0.5699], ["N", 0.7421, 0.8968, 0.3829], ["O", 0.5488, 0.0171, 0.5223], ["Al", 0.1456, 0.27, 0.6633], ["O", 0.452, 0.7716, 0.8495], ["N", 0.1176, 0.9686, 0.0969], ["O", 0.8228, 0.4649, 0.837], ["Y", 0.8823, 0.5821, 0.2747], ["O", 0.5911, 0.3092, 0.9408], ["Al", 0.1073, 0.7434, 0.3208], ["N", 0.9464, 0.2305, 0.3205], ["O", 0.6826, 0.663, 0.2482], ["Al", 0.9186, 0.5249, 0.9509], ["O", 0.9775, 0.3886, 0.5466], ["O", 0.7828, 0.6452, 0.4508], ["O", 0.0682, 0.6056, 0.3874], ["Y", 0.0227, 0.7913, 0.0557], ["Al", 0.0078, 0.7062, 0.773], ["Al", 0.9624, 0.3307, 0.1344], ["Al", 0.0643, 0.9714, 0.7905], ["N", 0.1297, 0.194, 0.5079], ["O", 0.0475, 0.2028, 0.0953], ["O", 0.215, 0.9538, 0.7854], ["Y", 0.1554, 0.4621, 0.8781], ["O", 0.5124, 0.7453, 0.3657], ["Al", 0.6514, 0.276, 0.0889], ["Y", 0.6608, 0.9497, 0.1404], ["O", 0.1274, 0.7243, 0.6744], ["O", 0.9943, 0.3952, 0.9898], ["Y", 0.2089, 0.5259, 0.1893], ["Y", 0.5871, 0.1142, 0.8977], ["O", 0.2623, 0.1129, 0.9792], ["O", 0.9989, 0.8555, 0.8655], ["O", 0.3925, 0.2344, 0.4397], ["O", 0.722, 0.9693, 0.6965], ["Y", 0.7579, 0.6371, 0.6848], ["Al", 0.2946, 0.0765, 0.828], ["O", 0.9803, 0.9796, 0.4104], ["O", 0.6063, 0.9275, 0.9454], ["O", 0.8147, 0.8355, 0.0518], ["O", 0.5421, 0.7669, 0.1044], ["O", 0.9593, 0.5661, 0.6864], ["Y", 0.3995, 0.9127, 0.3917], ["O", 0.0332, 0.3234, 0.7669], ["Al", 0.1069, 0.098, 0.0025], ["O", 0.258, 0.4364, 0.0336], ["Y", 0.9011, 0.2475, 0.8979], ["O", 0.8841, 0.779, 0.6975], ["O", 0.0341, 0.9766, 0.6383], ["Y", 0.6358, 0.3797, 0.7514], ["O", 0.5391, 0.3434, 0.1714], ["O", 0.5546, 0.5656, 0.9563], ["O", 0.3552, 0.5235, 0.8245], ["Y", 0.5401, 0.8921, 0.6861], ["Y", 0.0746, 0.3576, 0.3868], ["O", 0.859, 0.1065, 0.5713], ["N", 0.0392, 0.6228, 0.91], ["Al", 0.6763, 0.7514, 0.3986], ["O", 0.9607, 0.7874, 0.2693], ["Y", 0.7996, 0.8898, 0.8664], ["O", 0.7798, 0.1005, 0.8606], ["O", 0.3204, 0.5601, 0.567], ["O", 0.1528, 0.7061, 0.1781], ["O", 0.0304, 0.0979, 0.871], ["O", 0.7429, 0.4507, 0.5941], ["Al", 0.8165, 0.1764, 0.2388], ["Al", 0.8792, 0.9129, 0.3081], ["Y", 0.8198, 0.281, 0.4759], ["Al", 0.6372, 0.028, 0.3958], ["O", 0.309, 0.0292, 0.5157], ["Al", 0.7631, 0.1269, 0.7025], ["O", 0.3887, 0.9308, 0.0673], ["Y", 0.8378, 0.8999, 0.5655], ["O", 0.7162, 0.7221, 0.8491], ["O", 0.8555, 0.0262, 0.2051], ["O", 0.2599, 0.0748, 0.2753], ["Y", 0.4475, 0.4343, 0.0292], ["Al", 0.4777, 0.8444, 0.9828], ["O", 0.0232, 0.4467, 0.2178], ["O", 0.7914, 0.4296, 0.3551], ["Al", 0.3509, 0.4596, 0.6809], ["O", 0.4003, 0.8198, 0.5789], ["O", 0.5385, 0.9866, 0.2856]]}, "structure_after_r2scan": {"lattice_angstrom": [[11.421, -0.054, 0.076], [-0.054, 11.764, -0.096], [0.076, -0.096, 11.123]], "sites_fractional": [["O", 0.2625, 0.1903, 0.7325], ["O", 0.2498, 0.4233, 0.3442], ["O", 0.7117, 0.1571, 0.3611], ["Al", 0.7068, 0.5069, 0.4509], ["O", 0.5569, 0.5109, 0.4343], ["Y", 0.2183, 0.8713, 0.598], ["Al", 0.2693, 0.0091, 0.1134], ["O", 0.625, 0.1256, 0.09], ["Y", 0.4797, 0.6536, 0.5438], ["Y", 0.437, 0.3915, 0.3453], ["Y", 0.1284, 0.5656, 0.5623], ["O", 0.4649, 0.3528, 0.6644], ["N", 0.8051, 0.2789, 0.1072], ["O", 0.8209, 0.2817, 0.716], ["O", 0.8645, 0.5904, 0.0842], ["Y", 0.4457, 0.1672, 0.6141], ["Al", 0.0093, 0.0781, 0.5289], ["Y", 0.7047, 0.6724, 0.0336], ["O", 0.5621, 0.5767, 0.7081], ["Y", 0.0536, 0.0828, 0.2492], ["O", 0.622, 0.1883, 0.7026], ["Al", 0.9157, 0.4142, 0.6958], ["Al", 0.2668, 0.1374, 0.4249], ["Al", 0.5232, 0.6697, 0.2272], ["O", 0.2123, 0.8285, 0.3988], ["O", 0.4199, 0.5592, 0.2027], ["O", 0.2093, 0.4077, 0.6701], ["O", 0.4407, 0.0479, 0.783], ["Al", 0.4825, 0.6175, 0.839], ["O", 0.6477, 0.7702, 0.5718], ["N", 0.7399, 0.8939, 0.3768], ["O", 0.5502, 0.0147, 0.5268], ["Al", 0.1488, 0.2675, 0.6656], ["O", 0.4512, 0.7634, 0.8511], ["N", 0.112, 0.9705, 0.0932], ["O", 0.822, 0.4756, 0.835], ["Y", 0.8897, 0.5806, 0.2804], ["O", 0.5856, 0.3069, 0.9425], ["Al", 0.1078, 0.7531, 0.3164], ["N", 0.9436, 0.2359, 0.308], ["O", 0.6804, 0.6605, 0.2475], ["Al", 0.9214, 0.5262, 0.9527], ["O", 0.978, 0.3873, 0.5428], ["O", 0.779, 0.6424, 0.453], ["O", 0.0708, 0.6204, 0.3844], ["Y", 0.0226, 0.7867, 0.0529], ["Al", 0.0103, 0.702, 0.7666], ["Al", 0.9582, 0.329, 0.145], ["Al", 0.0639, 0.9664, 0.7899], ["N", 0.1265, 0.1864, 0.5075], ["O", 0.0416, 0.2047, 0.0838], ["O", 0.2152, 0.9547, 0.7836], ["Y", 0.1566, 0.4633, 0.8806], ["O", 0.5124, 0.746, 0.3669], ["Al", 0.6455, 0.2762, 0.093], ["Y", 0.6575, 0.9516, 0.1379], ["O", 0.1311, 0.7212, 0.6659], ["O", 0.9904, 0.3998, 0.9949], ["Y", 0.2065, 0.5347, 0.1984], ["Y", 0.5872, 0.1157, 0.8982], ["O", 0.2633, 0.1099, 0.9807], ["O", 0.999, 0.8517, 0.8631], ["O", 0.3837, 0.2342, 0.4382], ["O", 0.7247, 0.9716, 0.6979], ["Y", 0.7598, 0.6343, 0.684], ["Al", 0.2946, 0.076, 0.8256], ["O", 0.9761, 0.9825, 0.4047], ["O", 0.5994, 0.9297, 0.9401], ["O", 0.8101, 0.8371, 0.0558], ["O", 0.542, 0.7677, 0.1049], ["O", 0.9648, 0.5636, 0.6802], ["Y", 0.4036, 0.9094, 0.392], ["O", 0.0357, 0.325, 0.7686], ["Al", 0.1061, 0.0966, 0.9985], ["O", 0.2548, 0.4381, 0.041], ["Y", 0.9066, 0.2436, 0.906], ["O", 0.8861, 0.7739, 0.6921], ["O", 0.031, 0.9683, 0.6348], ["Y", 0.6381, 0.3783, 0.7539], ["O", 0.5329, 0.3439, 0.1786], ["O", 0.5583, 0.562, 0.9608], ["O", 0.3599, 0.5177, 0.8282], ["Y", 0.5419, 0.8938, 0.6918], ["Y", 0.0804, 0.3463, 0.3887], ["O", 0.8612, 0.1087, 0.5724], ["N", 0.0419, 0.6227, 0.9071], ["Al", 0.6768, 0.7492, 0.3967], ["O", 0.9615, 0.7918, 0.2659], ["Y", 0.7996, 0.8889, 0.8667], ["O", 0.7811, 0.1033, 0.8642], ["O", 0.3271, 0.5584, 0.5706], ["O", 0.155, 0.7095, 0.1715], ["O", 0.0306, 0.0943, 0.8637], ["O", 0.7429, 0.448, 0.5922], ["Al", 0.8108, 0.1741, 0.2324], ["Al", 0.8768, 0.9135, 0.2977], ["Y", 0.8192, 0.2842, 0.4761], ["Al", 0.6401, 0.0257, 0.3982], ["O", 0.3113, 0.0276, 0.5165], ["Al", 0.766, 0.1289, 0.7039], ["O", 0.3829, 0.9251, 0.072], ["Y", 0.8368, 0.896, 0.5637], ["O", 0.7131, 0.7279, 0.8483], ["O", 0.8519, 0.0286, 0.1994], ["O", 0.2541, 0.0783, 0.2709], ["Y", 0.445, 0.4351, 0.0336], ["Al", 0.4744, 0.8418, 0.9846], ["O", 0.025, 0.446, 0.2254], ["O", 0.7913, 0.4296, 0.3513], ["Al", 0.3567, 0.4547, 0.6794], ["O", 0.401, 0.8216, 0.581], ["O", 0.5391, 0.9885, 0.2865]]}, "run_times": ["r²SCAN and HSE06 on the channel's crystal in our DFT code (4 atoms): 11 s on 16 vCPUs (Intel Xeon).", "melt, quench and vibrations of the glass with PET-MAD, 6 runs (112 atoms): 2,210 to 2,856 s each on 4 vCPUs (AMD EPYC).", "r²SCAN relaxation of the glass in our DFT code, 6 runs (112 atoms): 178 to 834 s each on 16 vCPUs (AMD EPYC, Intel Xeon).", "levels of the glass in our DFT code, once with HSE06 and twice with dielectric-dependent PBE0, 6 runs (112 atoms): 197 to 397 s each on 16 vCPUs (AMD EPYC, Intel Xeon).", "melt and quench of the insulator on the channel with PET-MAD, 10 runs (293 atoms): 1,160 to 1,787 s each on 16 vCPUs (AMD EPYC, Intel Xeon).", "r²SCAN relaxation of the stack in our DFT code, 10 runs (383 atoms): 338 to 972 s each on 16 vCPUs (AMD EPYC, Intel Xeon)."]}